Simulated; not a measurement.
{"formula": "Cs3BaPb2Cl9", "space_group": "P-3m1", "property": "Bader charges", "method": {"name": "r²SCAN+rVV10, with Bader's analysis of the density", "program": "our DFT code", "known_error": "In our tests on over 100 crystals, our DFT code's and VASP's mean charges of an element differed by 0.01 e in the median, and by about 0.3 e at most, in perchlorates, where our DFT code's match a calculation with all the electrons."}, "notes": ["A Bader charge is not an oxidation state: in a salt it's usually smaller, and in an alloy it also counts how the atoms share the space.", "Our own script averages the atoms' charges, and gives any maximum of the density on a bond between two like atoms of a non-metal or metalloid to those atoms.", "The values leave out spin–orbit coupling.", "The remaining notes are on the crystal's structure and ground state.", "Without spin–orbit coupling, the gap in r²SCAN+rVV10 of a halide of Tl or Pb is typically about 10% too narrow.", "With spin–orbit coupling a gap in r²SCAN+rVV10 is usually too narrow, so it needn't be nearer the real one than the gap without."], "values": {"mean_charges_e": {"Cs": 0.9, "Ba": 1.59, "Pb": 1.32, "Cl": -0.77}, "mean_basin_volumes_Å3": {"Cs": 42.7, "Ba": 27.0, "Pb": 22.9, "Cl": 37.2}}, "structure": {"cell": {"a": 7.955, "c": 10.396}, "sites": [["Cs", "1a", 0, 0, 0], ["Cs", "2d", "1/3", "2/3", 0.2718], ["Ba", "1b", 0, 0, 0.5], ["Pb", "2d", "1/3", "2/3", 0.8351], ["Cl", "3e", 0.5, 0, 0], ["Cl", "6i", 0.1628, 0.8372, 0.6892]], "relaxed_in": "r²SCAN+rVV10", "starting_structure": "a calculated one from the Alexandria database"}, "ground_state": {"method": "r²SCAN+rVV10", "program": "our DFT code", "energy_above_hull_meV_per_atom": 64, "magnetic_order": "none"}, "notes_on_the_results": {"notes": ["The basins leave out 6% of the cell, where the density is under 0.001 electrons per bohr³."]}, "run_times": {"this_property": ["Our DFT code, r²SCAN+rVV10 single point with Bader charges (15 atoms, 100 k-points): 13 s on 16 vCPUs (Intel Xeon)."]}}